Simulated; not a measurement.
{"material": "amorphous Bi₆₁Nb₃₉ oxide", "family": "optical oxide films and glasses", "design": {"base": "Bi", "second": "Nb", "second_percent": 39, "third": null, "third_percent": 0, "fourth": null, "fourth_percent": 0}, "nominal_atomic_percent": {"Bi": 21.11, "Nb": 13.49, "O": 65.4}, "method": "One cell of this glass, which learned potentials quenched from the melt and DFT then relaxed. One cell's values scatter about the glass's. Springs kept the hot anions from pairing. So fast a quench leaves more disorder than a real glass has, and the composition may really crystallise or unmix. VASP then calculated the cells in r²SCAN+rVV10 at one k-point, without spin. A cell counts as relaxed if no force is over 0.15 eV/Å. A learned potential proposes how the ions follow a strain or a field, and directions in which it slides are pinned. That can leave one cell's modulus a fifth too high. The moduli are Voigt's averages, an upper bound. Neighbours are counted within 1.32 times the cation's usual distance to its three nearest anions, and their means are over the cations. The mean bond length averages each kind of bond's median. The formation energy is from the elements' crystals and molecules, whose runs had their own cutoff and k-meshes, with no correction. The electrons' responses are plain r²SCAN's. ε∞ and the Born charges are from our DFT code, by perturbation theory on a 3×3×3 mesh, and the ions' part of κ from its r²SCAN+rVV10 forces at one k-point. For the charges and the ions' part, our DFT code first relaxed each cell's atoms and volume again, in r²SCAN+rVV10. ε∞, the other values and any relaxed structure shown are of the cells as VASP had relaxed them. The spectrum is VASP's, of independent electrons on a 2×2×2 mesh, with the empty bands raised by HSE06's shift. Tauc's line is fitted where α is 30,000 to 200,000 per cm, and no gap is given where it ends well below the cells' lowest transitions. The index is at 633 nm, from our DFT code's ε∞, with that spectrum's dispersion.", "check_against_measurements": {"summary": "Against measurements on dense films and bulk glasses of oxides and oxynitrides, this method's mean error, and its root-mean-square error in a change, were: density 1% low and 5% (45 cases); Young's modulus 18% low and 21% (29 cases); index 1% high and 3% (34 cases); dielectric constant κ 3% low and 37% (76 cases); Tauc gap 13% low and 23% (31 cases, and 1 with no value). Over amorphous materials of all sorts, they were 1% high and 2% for 50 bond lengths, and 1% high and 13% for 53 coordination numbers. No formation energy or thermal conductivity was compared. Those cases had ε∞, the Born charges and the forces from VASP, so the index and κ with our DFT code's haven't been compared with measurements.", "properties": {"density": {"bar": "met", "least_change_taken_as_resolved": "12%"}, "Young's modulus": {"bar": "missed, with an error in a change of 21% (23% among films), against a bar of 11% and 64% for predicting no change", "least_change_taken_as_resolved": "26%"}, "refractive index": {"bar": "missed, with an error in a change of 4.1% among films, against a bar of 3.5% and 19% for predicting no change", "least_change_taken_as_resolved": "7%"}, "dielectric constant κ": {"bar": "missed, with an error in a change of 37% (45% among films), against a bar of 15% and 90% for predicting no change", "least_change_taken_as_resolved": "57%"}, "Tauc gap": {"bar": "missed, with an error in a change of 23%, against a bar of 9% and 39% for predicting no change", "least_change_taken_as_resolved": "26%"}, "mean bond length": {"bar": "missed, with an error in a change of 2.7% among films, against a bar of 2% and 22% for predicting no change", "least_change_taken_as_resolved": "4%"}, "mean coordination number": {"bar": "missed, with an error in a change of 13% (15% among films), against a bar of 10% and 69% for predicting no change", "least_change_taken_as_resolved": "17%"}}}, "atoms_in_the_cell": {"Bi": 21, "Nb": 13, "O": 64}, "density_g_per_cm3": 6.57, "youngs_modulus_gpa": null, "mean_coordination": 5.353, "mean_bond_length_angstrom": 2.162, "formation_energy_ev_per_atom": -2.039, "static_dielectric_constant": 25.705, "refractive_index": 2.225, "tauc_gap_ev": 3.525, "bulk_modulus_gpa": null, "shear_modulus_gpa": null, "electronic_dielectric_constant": 4.654, "hse06_gap_between_levels_at_gamma_ev": 3.82, "failures": [], "structure_from_the_learned_potential": {"cubic_cell_side_angstrom": 11.963, "positions_angstrom": {"Bi": [[5.732, 4.592, 3.392], [9.989, 0.829, 8.663], [9.252, 7.352, 9.048], [11.865, 9.577, 9.598], [5.663, 10.565, 2.33], [2.01, 3.94, 2.405], [3.192, 3.72, 9.02], [10.552, 10.06, 6.188], [11.479, 6.489, 3.587], [3.86, 1.531, 4.162], [4.815, 2.014, 0.565], [10.786, 9.756, 2.703], [11.715, 3.138, 11.39], [7.252, 10.608, 7.324], [6.854, 2.887, 6.424], [3.73, 11.951, 7.771], [8.193, 7.181, 1.023], [0.952, 1.49, 6.657], [8.087, 0.584, 3.563], [3.971, 7.761, 4.867], [2.239, 10.958, 2.093]], "Nb": [[4.282, 5.189, 11.75], [2.448, 4.958, 5.695], [11.887, 1.177, 2.819], [8.664, 5.865, 5.672], [11.935, 7.059, 0.186], [7.698, 10.131, 10.63], [7.973, 3.703, 0.098], [7.871, 8.934, 4.18], [4.066, 10.804, 11.104], [2.947, 7.644, 1.102], [6.4, 1.58, 9.421], [10.933, 4.41, 7.19], [10.482, 11.565, 11.857]], "O": [[7.886, 2.159, 8.485], [6.176, 8.247, 4.131], [8.526, 11.231, 11.953], [4.619, 7.073, 0.364], [0.853, 4.361, 6.631], [9.128, 4.083, 6.551], [6.046, 0.678, 2.244], [10.659, 5.786, 5.623], [11.94, 2.591, 1.446], [5.866, 4.312, 0.246], [1.757, 7.523, 11.511], [8.28, 8.436, 11.305], [7.921, 3.565, 1.871], [4.833, 0.373, 10.202], [6.855, 10.81, 4.109], [8.743, 7.129, 4.201], [5.148, 2.991, 9.277], [10.649, 8.681, 8.02], [7.318, 11.668, 9.382], [1.898, 1.143, 2.742], [10.734, 5.524, 8.571], [3.261, 8.061, 2.93], [10.274, 7.327, 1.255], [5.55, 2.919, 4.631], [3.883, 10.937, 3.374], [7.789, 1.317, 5.458], [5.89, 10.013, 11.15], [11.135, 7.823, 10.55], [2.958, 5.617, 1.324], [2.574, 3.257, 4.53], [7.02, 2.145, 11.171], [3.45, 0.096, 0.539], [3.457, 9.485, 0.587], [11.936, 5.253, 0.2], [5.588, 1.034, 7.497], [4.098, 5.533, 9.98], [4.131, 3.043, 2.367], [3.629, 4.287, 7.0], [10.045, 10.666, 10.012], [11.749, 10.262, 0.101], [11.336, 0.924, 10.907], [8.154, 6.707, 7.178], [11.311, 1.975, 4.279], [10.446, 0.328, 1.697], [11.145, 2.681, 7.947], [8.324, 5.483, 11.578], [2.916, 10.358, 9.84], [2.35, 6.77, 6.027], [9.663, 3.034, 11.548], [0.213, 11.274, 3.437], [7.823, 9.21, 8.87], [9.143, 11.448, 7.171], [2.727, 0.378, 5.914], [9.472, 10.654, 4.159], [8.459, 9.207, 6.029], [11.395, 8.473, 4.319], [0.856, 7.587, 1.854], [7.186, 4.933, 4.998], [11.749, 11.863, 7.585], [8.307, 9.124, 2.355], [3.27, 3.514, 11.673], [1.351, 5.419, 3.923], [2.432, 1.563, 8.329], [4.201, 5.673, 4.508]]}}, "structure_relaxed_by_dft": {"cubic_cell_side_angstrom": 11.872, "positions_angstrom": {"Bi": [[5.719, 4.557, 3.277], [9.911, 0.825, 8.667], [9.167, 7.323, 8.994], [11.824, 9.567, 9.47], [5.578, 10.409, 2.273], [1.992, 3.871, 2.376], [3.145, 3.746, 8.954], [10.513, 9.972, 6.112], [11.369, 6.403, 3.531], [3.859, 1.465, 4.112], [4.76, 1.961, 0.524], [10.69, 9.632, 2.647], [11.674, 3.083, 11.315], [7.212, 10.626, 7.209], [6.794, 2.876, 6.362], [3.718, 0.009, 7.773], [8.08, 7.099, 1.024], [0.924, 1.46, 6.651], [7.987, 0.572, 3.532], [3.964, 7.722, 4.845], [2.169, 10.832, 2.1]], "Nb": [[4.28, 5.184, 11.64], [2.471, 4.901, 5.645], [11.773, 1.147, 2.866], [8.606, 5.804, 5.629], [11.814, 7.022, 0.148], [7.631, 10.072, 10.545], [7.939, 3.681, 0.106], [7.816, 8.866, 4.127], [3.974, 10.72, 11.002], [2.9, 7.575, 1.126], [6.366, 1.61, 9.374], [10.869, 4.371, 7.14], [10.408, 11.439, 11.795]], "O": [[7.841, 2.229, 8.461], [6.11, 8.173, 3.998], [8.455, 11.157, 0.025], [4.63, 7.029, 0.425], [0.898, 4.27, 6.622], [9.057, 4.023, 6.478], [5.919, 0.649, 2.135], [10.618, 5.72, 5.582], [11.808, 2.57, 1.495], [5.855, 4.285, 0.238], [1.74, 7.49, 11.422], [8.181, 8.365, 11.214], [7.924, 3.632, 1.894], [4.752, 0.368, 10.066], [6.739, 10.728, 4.078], [8.708, 7.095, 4.152], [5.1, 3.008, 9.274], [10.594, 8.616, 7.914], [7.281, 11.629, 9.303], [1.874, 1.133, 2.74], [10.643, 5.47, 8.529], [3.158, 8.091, 2.941], [10.174, 7.286, 1.258], [5.634, 2.83, 4.473], [3.826, 10.843, 3.384], [7.718, 1.212, 5.488], [5.826, 9.996, 11.087], [11.041, 7.777, 10.43], [2.935, 5.592, 1.317], [2.571, 3.216, 4.482], [6.97, 2.093, 11.154], [3.338, 0.101, 0.5], [3.447, 9.41, 0.576], [11.82, 5.21, 0.189], [5.576, 1.078, 7.444], [4.09, 5.59, 9.884], [4.113, 3.032, 2.318], [3.683, 4.199, 6.908], [9.948, 10.578, 9.95], [11.669, 10.114, 0.115], [11.303, 0.87, 10.842], [8.097, 6.661, 7.12], [11.187, 1.928, 4.34], [10.369, 0.287, 1.724], [11.068, 2.626, 7.905], [8.297, 5.437, 11.433], [2.832, 10.263, 9.718], [2.361, 6.714, 6.024], [9.601, 2.964, 11.411], [0.211, 11.155, 3.475], [7.749, 9.181, 8.784], [9.138, 11.399, 7.102], [2.76, 0.429, 5.882], [9.341, 10.563, 4.097], [8.399, 9.14, 5.975], [11.292, 8.386, 4.315], [0.819, 7.56, 1.838], [7.107, 4.955, 4.934], [11.725, 11.697, 7.689], [8.252, 9.065, 2.29], [3.198, 3.557, 11.523], [1.352, 5.378, 3.904], [2.401, 1.594, 8.32], [4.173, 5.635, 4.432]]}}, "notes_on_the_results": {"why_null": "Values of youngs_modulus_gpa, bulk_modulus_gpa and shear_modulus_gpa that aren't known to be sound are left out."}, "run_times": ["r²SCAN response to a field in our DFT code, 8 runs (98 to 99 atoms): 35 to 45 s each on one H100.", "r²SCAN+rVV10 relaxation in our DFT code, 4 runs (98 to 99 atoms): 66 to 224 s each on 8 vCPUs (AMD EPYC, Intel Xeon).", "r²SCAN+rVV10 force constants in our DFT code, along moves proposed by the learned potential PET-MAD-S 1.6, 4 runs (98 to 99 atoms): 160 to 397 s each on 8 vCPUs (AMD EPYC, Intel Xeon)."]}